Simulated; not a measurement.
{"formula": "LaGaGe", "space_group": "Cc", "property": "Bader charges", "method": {"name": "r²SCAN, with Bader's analysis of the density", "program": "our DFT code", "known_error": "In our tests on over 100 crystals, our DFT code's and VASP's mean charges of an element differed by 0.01 e in the median, and by about 0.3 e at most, in perchlorates, where our DFT code's match a calculation with all the electrons."}, "notes": ["A Bader charge is not an oxidation state: in a salt it's usually smaller, and in an alloy it also counts how the atoms share the space.", "Our own script averages the atoms' charges, and gives any maximum of the density on a bond between two like atoms of a non-metal or metalloid to those atoms.", "Electrons between the atoms, as in an electride, count as an atom's unless the density has a maximum there."], "structure": {"cell": {"a": 6.216, "b": 6.202, "c": 7.902, "beta": 112.73}, "sites": [["La", "4a", 0, 0.1209, 0], ["Ga", "4a", 0.1037, 0.3998, 0.6653], ["Ge", "4a", 0.3995, 0.1149, 0.831]], "relaxed_in": "r²SCAN", "starting_structure": "a calculated one from the Alexandria database"}, "values": {"mean_charges_e": {"La": 1.43, "Ga": -0.41, "Ge": -1.01}, "mean_basin_volumes_Å3": {"La": 23.6, "Ga": 21.2, "Ge": 25.4}}, "ground_state": {"method": "r²SCAN", "program": "our DFT code", "energy_above_hull_meV_per_atom": 8, "magnetic_order": "none"}, "notes_on_the_results": {"notes": ["The remaining notes are on the crystal's structure and ground state.", "The crystal lies 8 meV per atom above another structure of this formula, one from Alexandria in space group P3m1."]}, "run_times": {"this_property": ["Our DFT code, r²SCAN single point with Bader charges (6 atoms, 700 k-points): 69 s on 4 vCPUs (Intel Xeon)."]}}